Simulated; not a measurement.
{"formula": "Ti4Mn2Ga3C3", "space_group": "C2/c", "property": "magnetic ground state among collinear orders", "method": {"name": "r²SCAN", "program": "dft", "known_error": "On metals of V to Ni other than oxides and halides in our tests, it told rightly whether a magnet has a net moment or is an antiferromagnet in 82 of 96, made strong magnets' net moments 14% too large on average, and gave moments to 13 of 22 that have no magnetic order. Its competing phases and elements may have used any of our builds. Put on one zero, their energies agreed within 0.13 meV per atom in nine of ten, but about one magnetic run in fifty ended in another state."}, "notes": ["The moments are spins alone, and a site's is that within a sphere whose radius is about 0.4 of its atom's shortest bond.", "A label such as Ti1 counts that element's sites, in the structure's order.", "The polarisation is averaged over about 0.1 eV.", "Moments that are too large can reverse the polarisation's sign, as they do in iron.", "In our tests r²SCAN made most magnetic metals' net moments too large, a few by over half. A weak moment can be several times too large, and even a large one may not be real."], "caution": "Some of these results are doubtful; see the notes after them.", "structure": {"cell": {"a": 9.094, "b": 5.216, "c": 13.369, "beta": 103.2}, "sites": [["Ti", "8f", 0.1131, 0.0849, 0.088], ["Ti", "8f", 0.2207, 0.0823, 0.4119], ["Mn", "8f", 0.0538, 0.4175, 0.9148], ["Ga", "4e", 0, 0.8949, 0.25], ["Ga", "8f", 0.1557, 0.4276, 0.2497], ["C", "4c", 0.25, 0.25, 0], ["C", "8f", 0.0834, 0.2499, 0.5]], "relaxed_in": "r²SCAN", "starting_structure": "a calculated one from the Open Quantum Materials Database"}, "values": {"magnetic_order": "ferromagnetic", "kind_of_order_is_decided_in_this_method": true, "net_moment_μB_per_formula_unit": 5.14, "magnetisation_T": 0.39, "site_moments_μB": {"Ti1": -0.03, "Ti2": -0.04, "Mn": 2.72, "Ga1": -0.06, "Ga2": -0.07, "C1": -0.03, "C2": -0.05}, "spin_polarisation_at_fermi_level_percent": 17, "list_of_orders": [{"order": "parallel spins", "energy_meV_per_magnetic_atom": 0}, {"order": "spins opposed in none of the Mn–Mn pairs at 2.81 Å, none at 4.16 Å and all at 4.29 Å", "energy_meV_per_magnetic_atom": 16.8}, {"order": "spins opposed in none of the Mn–Mn pairs at 2.81 Å, half at 4.16 Å and half at 4.29 Å", "energy_meV_per_magnetic_atom": 37}, {"order": "spins opposed in all of the Mn–Mn pairs at 2.81 Å, none at 4.16 Å and none at 4.29 Å", "energy_meV_per_magnetic_atom": 68}]}, "ground_state": {"method": "r²SCAN", "program": "dft", "energy_above_hull_meV_per_atom": 100}, "notes_on_the_results": {"notes": ["By their coarse meshes of k-points, the list's energies can be several meV off.", "This is the lowest state found from 12 collinear starts. The list's distances and energies, per Mn, are from rougher runs with fewer k-points, on the structure relaxed from parallel spins. With the two compared states relaxed and with the full k-points, the best other state lies 15.0 meV per Mn higher. The list leaves out further states, from +73 up."]}}